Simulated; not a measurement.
{"formula": "Sr4V2O4(Se2O5)(SeO3)4", "space_group": "Fdd2", "property": "relaxed structure and ground state", "method": {"name": "revPBE", "program": "dft", "in_general": "The crystal is relaxed with density functional theory in a plane-wave PAW code, using revPBE, a GGA functional, with spin. DFT starts from a learned potential's guess (PET-MAD or PET-OMat) where that lies near the starting structure, and from the starting structure too where the guess goes far. A few collinear magnetic orders are tried wherever a moment survives, and the relaxation keeps the starting symmetry unless such an order lowers it. All this is at 0 K, for perfectly ordered crystals, without zero-point energy, spin–orbit coupling, a Hubbard U or long-range dispersion forces."}, "structure": {"cell": {"a": 12.401, "b": 26.862, "c": 13.675}, "sites": [["Sr", "16b", 0.0944, 0.2089, 0], ["Sr", "16b", 0.1251, 0.3711, 0.9682], ["V", "16b", 0.1016, 0.1321, 0.2557], ["Se", "16b", 0.0922, 0.0654, 0.9477], ["Se", "16b", 0.108, 0.4446, 0.72], ["Se", "16b", 0.1289, 0.0139, 0.5174], ["O", "8a", 0, 0, 0.4531], ["O", "16b", 0.0168, 0.4205, 0.5249], ["O", "16b", 0.0453, 0.401, 0.7963], ["O", "16b", 0.0367, 0.2128, 0.5399], ["O", "16b", 0.0362, 0.0564, 0.8339], ["O", "16b", 0.0552, 0.1646, 0.1626], ["O", "16b", 0.0902, 0.0395, 0.625], ["O", "16b", 0.0703, 0.1532, 0.3931], ["O", "16b", 0.0832, 0.206, 0.8022], ["O", "16b", 0.0922, 0.3301, 0.4662], ["O", "16b", 0.0909, 0.3711, 0.1794]], "relaxed_in": "revPBE", "starting_structure": "a measured one from the Crystallography Open Database", "before_relaxation": {"space_group": "Fdd2", "cell": {"a": 12.158, "b": 25.161, "c": 12.859}, "sites": [["Sr", "16b", 0.1094, 0.2143, 0], ["Sr", "16b", 0.1212, 0.3794, 0.9769], ["V", "16b", 0.1055, 0.1305, 0.2555], ["Se", "16b", 0.098, 0.061, 0.9578], ["Se", "16b", 0.1099, 0.4502, 0.7235], ["Se", "16b", 0.1206, 0.0255, 0.5062], ["O", "8a", 0, 0, 0.4412], ["O", "16b", 0.0166, 0.4251, 0.53], ["O", "16b", 0.0352, 0.4066, 0.7971], ["O", "16b", 0.0388, 0.2139, 0.5562], ["O", "16b", 0.0476, 0.0522, 0.8357], ["O", "16b", 0.0553, 0.1654, 0.1604], ["O", "16b", 0.0653, 0.0527, 0.6126], ["O", "16b", 0.0691, 0.1548, 0.3994], ["O", "16b", 0.0763, 0.2198, 0.8026], ["O", "16b", 0.0809, 0.3288, 0.4579], ["O", "16b", 0.0894, 0.3703, 0.1901]]}}, "values": {"volume_Å3_per_atom": 17.25, "density_g_per_cm3": 3.68, "formation_energy_eV_per_atom": -1.655, "band_gap_eV": 2.65, "least_direct_gap_eV": 2.65, "magnetic_order": "none"}, "measured": ["Measured at an unlisted temperature: a = 12.158 Å, b = 25.161 Å and c = 12.859 Å (Yeon et al., Inorganic Chemistry, 2011; COD 4327890). The relaxed volume is 15.8% larger. In the measured cell, the relaxed fractional coordinates put the farthest atom 0.48 Å from its measured place."], "notes_on_the_results": {"notes": ["Relaxed Sr₄V₂O₄(Se₂O₅)(SeO₃)₄: space group Fdd2, 66 atoms in the primitive cell, 17.25 Å³ per atom, 3.68 g/cm³", "Neighbours: Sr1 and Sr2 have 8 O at 2.57 to 3.22 Å [more O from 3.49 Å]. V has 5 O (2 at 1.65 and 3 at 1.95 to 2.10 Å, the nearest two 110° apart). Se1, Se2 and Se3 have 3 O at 1.69 to 1.86 Å [SeO₃ trigonal pyramid]. O1 has 2 Se at 1.86 Å (124° apart). O2 has 1 Se at 1.76 Å and 1 V at 1.95 Å (Se–O–V 133°). O3 and O8 have 1 Se at 1.75 to 1.77 Å, 1 V at 2.00 to 2.10 Å (Se–O–V 121 to 130°) and 1 Sr at 2.67 to 2.71 Å. O4 has 1 Se at 1.69 Å and 2 Sr at 2.71 and 3.17 Å. O5 has 1 Se at 1.72 Å and 3 Sr (1 at 2.60, 1 at 2.67 and 1 at 3.22 Å). O6 and O10 have 1 V at 1.65 Å and 1 Sr at 2.57 to 2.58 Å. O7 and O9 have 1 Se at 1.69 Å and 2 Sr at 2.57 to 2.88 Å. O11 has 1 Se at 1.73 Å and 3 Sr (1 at 2.67, 1 at 2.74 and 1 at 2.92 Å). The shortest Sr–Se distance is 3.50 Å and Sr–V 3.88 Å.", "DFT ends in this structure both from the starting structure and from a learned potential's guess.", "Formation energy: −1.655 eV per atom, from fcc Sr (space group Fm-3m, ferromagnetic in revPBE, unlike the real metal), bcc V (space group Im-3m), trigonal Se (space group P3_121) and O₂ molecules.", "Magnetism: no moments survive from a start with parallel spins.", "Band gap (revPBE): 2.65 eV, direct, at Γ."]}, "run_times": {"this_calculation": ["The learned potential PET-OMat, first guess at the structure, which DFT may not use (66 atoms): 19 s on 4 vCPUs (AMD EPYC).", "revPBE single point, 3 runs (66 atoms): from 23 s to 48 s (both of those: 9 k-points, spin-polarised) on 16 vCPUs (AMD EPYC), summing to 1.7 min.", "revPBE relaxation, 3 runs (66 atoms, 9 k-points): from 15 s (2 steps) to 1.8 min (10 steps) on 16 vCPUs, summing to 2.6 min.", "revPBE single point with band energies, 2 runs (66 atoms, 9 k-points): 16 s (bands at 4 k-points) and 61 s (bands at 40 k-points) on 16 vCPUs (AMD EPYC).", "Together these used 91 vCPU-minutes."]}}